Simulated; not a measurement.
{"formula": "Ba4InTaO8", "space_group": "Cmmm", "property": "spin–orbit splittings at the band edges", "method": {"name": "r²SCAN with spin–orbit coupling", "program": "dft", "known_error": "In our tests on 11 semiconductors with no atom heavier than tellurium, r²SCAN's split-off energies were typically 5% under the measured ones (in Carrier and Wei, arXiv:cond-mat/0403409), while its gaps are usually too narrow, and its spin splittings have had only one test against measurement (Sakano et al., arXiv:1205.3005)."}, "notes": ["The bands, and so the gap, were made self-consistent with spin–orbit coupling, with no atom moved.", "The crystal has an inversion, which with time reversal keeps every level twofold, so no band's spins are split.", "Coordinates of k are in the reciprocal axes of the conventional cell.", "The remaining notes are on the crystal's structure and ground state.", "In a wide-gap oxide of Ti, V, Nb, Ta, Mo or W, the gap in r²SCAN is typically 0 to 15% below the measured edge of absorption, by our tests."], "values": {"r²SCAN_gap_without_the_coupling_eV": 3.9, "r²SCAN_gap_with_the_coupling_eV": 3.9, "valence_top_at": "zone-boundary point k = (0, 1, 0.5)", "conduction_bottom_at": "zone-boundary point k = (0, 1, 0)", "valence_spin_splitting_meV": 0, "valence_spin_splitting_coefficient_α_eV_Å": 0, "conduction_spin_splitting_meV": 0, "conduction_spin_splitting_coefficient_α_eV_Å": 0}, "structure": {"cell": {"a": 5.885, "b": 13.358, "c": 5.899}, "sites": [["Ba", "4i", 0, 0.3533, 0], ["Ba", "4j", 0, 0.1458, 0.5], ["In", "2a", 0, 0, 0], ["Ta", "2c", 0.5, 0, 0.5], ["O", "4i", 0, 0.1609, 0], ["O", "4j", 0, 0.3485, 0.5], ["O", "8o", 0.2612, 0, 0.2639]], "relaxed_in": "r²SCAN", "starting_structure": "a calculated one, made by putting other elements into a structure from the Materials Project or the Crystallography Open Database and relaxing it with the learned potential PET-OMat"}, "ground_state": {"method": "r²SCAN", "program": "dft", "energy_above_hull_meV_per_atom": 0, "magnetic_order": "none"}, "notes_on_the_results": {"notes": ["Without the coupling, neither edge is a threefold level that lies clear of the other bands, so no split-off energy is given."]}, "run_times": {"this_property": ["r²SCAN+SOC single point with band energies (14 atoms, 36 k-points, with a search for the band edges over many further k-points): 15 s on 16 vCPUs (AMD EPYC)."]}}